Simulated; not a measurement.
{"formula": "C4H2O4N2", "space_group": "P2_1/c", "property": "effective masses", "method": {"name": "r²SCAN+rVV10 without spin–orbit coupling or phonons, as the bare bands' conductivity masses, averaged over each edge's carriers at 300 K", "program": "The DFT code and BoltzTraP2 26.3.1"}, "notes": ["A carrier's mass is the harmonic mean over directions.", "The distance to the next band is the least at one k-point, among the states within 0.1 eV of the edge.", "Coordinates of k are in the reciprocal axes of the conventional cell.", "The remaining notes are on the crystal's structure and ground state.", "In a crystal of molecules, the gap in r²SCAN+rVV10 was typically 35 to 45% narrower than by G₀W₀ in our tests."], "caution": "Some of these results are doubtful; see the notes after them.", "structure": {"cell": {"a": 4.961, "b": 8.565, "c": 6.37, "beta": 123.19}, "sites": [["C", "4e", 0.1087, 0.1362, 0.437], ["C", "4e", 0.34, 0.0263, 0.6507], ["H", "4e", 0.3705, 0.6772, 0.3325], ["O", "4e", 0.2179, 0.2485, 0.3916], ["O", "4e", 0.3747, 0.555, 0.7268], ["N", "4e", 0.2113, 0.6021, 0.1926]], "relaxed_in": "r²SCAN+rVV10", "starting_structure": "a measured one from the Crystallography Open Database"}, "values": {"electron_mass_mₑ": 2.1, "electron_masses_by_direction_mₑ": {"at 4° from a": 0.89, "along b": 4.1, "at 4° from the normal to the ab plane": 12}, "electron_density_of_states_mass_mₑ": 3.4, "effective_density_of_conduction_states_at_300_K_per_cm3": 1.6e+20, "conduction_bottom_at": "zone-boundary point k = (0.5, 0, 0)", "distance_to_the_next_conduction_band_eV": 0.08, "hole_mass_mₑ": 4.7, "hole_masses_by_direction_mₑ": {"at 2° from the normal to the bc plane": 2.9, "along b": 5.6, "at 2° from c": 8.6}, "hole_density_of_states_mass_mₑ": 8.8, "effective_density_of_valence_states_at_300_K_per_cm3": 6.5e+20, "valence_top_at": "near k = (0.5, 0.42, 0)", "distance_to_the_next_valence_band_eV": 0.0}, "ground_state": {"method": "r²SCAN+rVV10", "program": "dft", "energy_above_hull_meV_per_atom": 145, "magnetic_order": "none"}, "notes_on_the_results": {"notes": ["The remaining notes are on the crystal's structure and ground state.", "Its volume ends 7% smaller than in the measured structure from which it began. The calculation leaves out thermal and zero-point expansion."], "on_the_method": {"known_error": "We have no test on crystals of molecules or on bands as narrow as its holes', whose masses depend strongly on the functional, and whose real carriers often hop as small polarons."}}, "run_times": {"this_property": ["r²SCAN+rVV10 single point with band energies, 6 runs (24 atoms, 48 k-points): from 6 s (bands at 14 k-points) to 13 s (bands at 275 k-points) on 16 vCPUs (AMD EPYC), summing to 58 s.", "r²SCAN+rVV10 single point with band energies (24 atoms, 48 k-points, bands at 1 k-point): 11 s on 4 vCPUs (Intel Xeon).", "BoltzTraP2, band interpolation and Boltzmann transport (24 atoms, 5 bands, 600 irreducible k-points): 31 s on 4 vCPUs (Intel Xeon).", "Together these used 18 vCPU-minutes."]}}